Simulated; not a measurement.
{"formula": "Y2Pt4SnSi3", "space_group": "P-4m2", "property": "plasma frequency and Fermi velocity", "method": {"name": "r²SCAN", "program": "The DFT code and BoltzTraP2 26.3.1", "known_error": "In our tests on 28 metals, its plasma frequencies missed the measured ones by 13% in the median and were mostly too high, most of all in the magnets Fe and FeSn, at 1.7 and 2.6 times the measured."}, "notes": ["BoltzTraP2 interpolated the bands from 1768 irreducible k-points. The sums over the Fermi surface are at 300 K, without spin–orbit coupling. The plasma frequency is Drude's, unscreened. All electrons are taken to have one mean free path λ, which isn't calculated. Correlations that make electrons heavier are left out."], "values": {"plasma_frequency_eV": 5.01, "rms_fermi_velocity_1e5_m_per_s": 5.84, "resistivity_times_mean_free_path_1e-16_ohm_m2": 11.9, "lowest_plasma_frequency_eV": 4.75, "highest_plasma_frequency_eV": 5.14, "resistivity_times_mean_free_path_along_best_axis_1e-16_ohm_m2": 11.0, "resistivity_times_mean_free_path_along_worst_axis_1e-16_ohm_m2": 14.4}, "structure": {"cell": {"a": 4.159, "c": 10.524}, "sites": [["Y", "2g", 0, 0.5, 0.2354], ["Pt", "1a", 0, 0, 0], ["Pt", "1b", 0.5, 0.5, 0], ["Pt", "2g", 0, 0.5, 0.6502], ["Sn", "1c", 0.5, 0.5, 0.5], ["Si", "1d", 0, 0, 0.5], ["Si", "2g", 0, 0.5, 0.873]], "relaxed_in": "r²SCAN", "starting_structure": "a calculated one from the Alexandria database"}, "ground_state": {"method": "r²SCAN", "program": "dft", "energy_above_hull_meV_per_atom": 67, "magnetic_order": "none"}, "notes_on_the_results": {"notes": ["The plasma frequency is 5.14 eV in the ab plane and 4.75 along c, with a root mean square of 5.01. On their own k-mesh, these sums have 0.51 states per eV and atom at the Fermi level.", "The resistivity times λ is 11.0 × 10⁻¹⁶ Ω m² in the ab plane and 14.4 along c, with a harmonic mean of 11.9."]}, "run_times": {"this_property": ["r²SCAN single point with band energies (10 atoms, 256 k-points, bands at 50 k-points): 21 s on 4 vCPUs (AMD EPYC).", "r²SCAN single point with band energies, 9 runs (10 atoms, 256 k-points): from 8 s (bands at 276 k-points) to 31 s (bands at 884 k-points) on 16 vCPUs (AMD EPYC), summing to 3.4 min.", "BoltzTraP2, band interpolation and Boltzmann transport, 5 runs (10 atoms, 6 bands): from 5 s (50 irreducible k-points) to 27 s (1,768 irreducible k-points) on 4 vCPUs (Intel Xeon), summing to 51 s.", "Together these used 59 vCPU-minutes."]}}